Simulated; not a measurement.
{"material": "amorphous Zr₆₀Sr₄₀ oxide", "family": "amorphous high-κ oxides", "design": {"base": "Zr", "second": "Sr", "second_percent": 40, "third": null, "third_percent": 0, "fourth": null, "fourth_percent": 0, "nitrogen": 0}, "nominal_atomic_percent": {"O": 61.54, "Sr": 15.38, "Zr": 23.08}, "method": "One cell of this glass, which learned potentials quenched from the melt and DFT then relaxed. One cell's values scatter about the glass's. Springs kept the hot anions from pairing. So fast a quench leaves more disorder than a real glass has, and the composition may really crystallise or unmix. VASP then calculated the cells in r²SCAN+rVV10 at one k-point, without spin. A cell counts as relaxed if no force is over 0.15 eV/Å. A learned potential proposes how the ions follow a strain or a field, and directions in which it slides are pinned. That can leave one cell's modulus a fifth too high. The moduli are Voigt's averages, an upper bound. Neighbours are counted within 1.32 times the cation's usual distance to its three nearest anions, and their means are over the cations. The mean bond length averages each kind of bond's median. The formation energy is from the elements' crystals and molecules, whose runs had their own cutoff and k-meshes, with no correction. The electrons' responses are plain r²SCAN's. The spectrum is of independent electrons on a finer mesh, with the empty bands raised by HSE06's shift. Tauc's line is fitted where α is 30,000 to 200,000 per cm, and no gap is given where it ends well below the cells' lowest transitions. The index is at 633 nm, from ε∞ in a finite field, with that spectrum's dispersion.", "check_against_measurements": {"summary": "Against measurements on dense films and bulk glasses of oxides and oxynitrides, this method's mean error, and its root-mean-square error in a change, were: density 1% low and 5% (45 cases); Young's modulus 18% low and 21% (29 cases); index 1% high and 3% (34 cases); dielectric constant κ 3% low and 37% (76 cases); Tauc gap 13% low and 23% (31 cases, and 1 with no value). Over amorphous materials of all sorts, they were 1% high and 2% for 50 bond lengths, and 1% high and 13% for 53 coordination numbers. No formation energy or thermal conductivity was compared.", "properties": {"density": {"bar": "met", "least_change_taken_as_resolved": "12%"}, "Young's modulus": {"bar": "missed, with an error in a change of 21% (23% among films), against a bar of 11% and 64% for predicting no change", "least_change_taken_as_resolved": "26%"}, "refractive index": {"bar": "missed, with an error in a change of 4.1% among films, against a bar of 3.5% and 19% for predicting no change", "least_change_taken_as_resolved": "7%"}, "dielectric constant κ": {"bar": "missed, with an error in a change of 37% (45% among films), against a bar of 15% and 90% for predicting no change", "least_change_taken_as_resolved": "57%"}, "Tauc gap": {"bar": "missed, with an error in a change of 23%, against a bar of 9% and 39% for predicting no change", "least_change_taken_as_resolved": "26%"}, "mean bond length": {"bar": "missed, with an error in a change of 2.7% among films, against a bar of 2% and 22% for predicting no change", "least_change_taken_as_resolved": "4%"}, "mean coordination number": {"bar": "missed, with an error in a change of 13% (15% among films), against a bar of 10% and 69% for predicting no change", "least_change_taken_as_resolved": "17%"}}}, "known_limit": "In the comparison with measurements, five of nine films with much La or Zr had a calculated κ of 1.6 to 1.8 times the measured one, though two of LaLuO₃ had a third too little. So a rise in κ that comes from adding either may not be real.", "atoms_in_the_cell": {"O": 61, "Sr": 15, "Zr": 23}, "density_g_per_cm3": 4.991, "youngs_modulus_gpa": 90.45, "mean_coordination": 6.289, "mean_bond_length_angstrom": 2.312, "formation_energy_ev_per_atom": -3.528, "static_dielectric_constant": 20.22, "refractive_index": 1.997, "tauc_gap_ev": 5.142, "bulk_modulus_gpa": 86.566, "shear_modulus_gpa": 34.11, "electronic_dielectric_constant": 3.86, "hse06_gap_between_levels_at_gamma_ev": 5.018, "failures": [], "structure_from_the_learned_potential": {"cubic_cell_side_angstrom": 11.348, "positions_angstrom": {"O": [[0.997, 10.39, 4.621], [8.378, 7.873, 6.643], [3.528, 8.132, 10.332], [5.871, 4.436, 5.221], [7.142, 0.278, 2.82], [9.872, 0.708, 5.035], [10.282, 1.411, 8.98], [0.411, 8.242, 6.889], [6.728, 10.423, 5.508], [10.028, 0.091, 2.32], [3.681, 3.623, 6.516], [8.697, 5.217, 4.371], [0.001, 3.022, 0.136], [1.379, 10.744, 7.811], [8.258, 8.344, 3.713], [5.633, 9.528, 9.908], [10.824, 7.168, 4.423], [6.672, 6.901, 9.491], [3.943, 6.996, 1.382], [5.056, 9.058, 2.508], [0.394, 8.343, 1.359], [10.61, 5.188, 7.041], [2.335, 7.678, 5.121], [7.445, 3.401, 7.906], [10.375, 2.619, 3.095], [1.421, 1.581, 2.35], [8.374, 4.579, 10.269], [1.188, 0.086, 10.367], [0.905, 8.836, 9.797], [7.588, 2.811, 2.189], [7.33, 1.679, 10.706], [4.032, 0.103, 8.721], [5.738, 7.184, 4.54], [3.05, 8.6, 7.986], [0.393, 6.296, 10.373], [7.867, 2.637, 4.9], [9.904, 10.012, 10.642], [4.888, 2.004, 11.146], [9.135, 7.213, 9.891], [7.479, 5.863, 2.218], [3.388, 10.574, 0.095], [6.498, 7.852, 0.717], [1.45, 5.079, 4.725], [5.796, 8.731, 7.218], [4.643, 5.99, 7.85], [4.684, 1.813, 2.742], [9.188, 7.411, 1.084], [5.05, 3.231, 8.722], [5.312, 1.316, 6.158], [2.405, 4.209, 1.624], [2.006, 2.995, 8.949], [6.765, 0.126, 8.409], [3.665, 10.567, 5.923], [1.158, 2.086, 5.186], [9.636, 10.39, 7.618], [5.046, 5.029, 2.699], [1.901, 5.822, 7.773], [5.886, 4.821, 11.263], [10.887, 5.378, 2.246], [6.05, 10.942, 0.617], [3.136, 5.435, 10.261]], "Sr": [[2.511, 1.426, 7.08], [11.131, 4.06, 9.296], [1.532, 6.874, 2.854], [8.018, 9.129, 8.839], [8.395, 5.791, 7.837], [3.076, 3.212, 3.926], [10.12, 9.383, 5.458], [9.628, 1.364, 0.018], [0.945, 10.57, 1.257], [8.588, 1.169, 7.148], [4.92, 11.034, 3.851], [2.44, 1.959, 11.183], [8.159, 9.702, 1.643], [3.944, 5.983, 5.581], [10.431, 3.653, 5.252]], "Zr": [[5.358, 10.782, 7.032], [6.1, 1.568, 1.477], [2.031, 9.31, 6.205], [7.039, 8.435, 5.397], [6.719, 3.446, 9.949], [2.597, 10.11, 9.536], [7.762, 6.369, 11.187], [7.1, 4.26, 3.643], [5.763, 3.131, 6.702], [3.335, 4.357, 8.436], [0.579, 6.39, 6.052], [4.039, 5.119, 0.772], [9.418, 6.604, 3.058], [0.334, 0.835, 3.962], [0.376, 3.598, 1.905], [5.748, 7.043, 2.545], [8.677, 1.36, 3.49], [4.768, 9.102, 0.486], [10.699, 7.968, 11.049], [5.003, 7.7, 8.765], [5.63, 0.304, 10.08], [10.979, 10.892, 8.964], [1.92, 7.043, 9.396]]}}, "structure_relaxed_by_dft": {"cubic_cell_side_angstrom": 11.344, "positions_angstrom": {"O": [[0.987, 10.376, 4.621], [8.375, 7.868, 6.65], [3.509, 8.135, 10.332], [5.861, 4.441, 5.209], [7.153, 0.277, 2.81], [9.864, 0.707, 5.042], [10.286, 1.405, 8.976], [0.411, 8.233, 6.904], [6.748, 10.423, 5.514], [10.034, 0.096, 2.333], [3.677, 3.619, 6.511], [8.697, 5.199, 4.355], [11.341, 3.02, 0.141], [1.38, 10.74, 7.807], [8.236, 8.339, 3.702], [5.613, 9.517, 9.894], [10.813, 7.169, 4.426], [6.664, 6.9, 9.494], [3.947, 7.01, 1.375], [5.031, 9.065, 2.518], [0.376, 8.33, 1.37], [10.611, 5.19, 7.044], [2.321, 7.675, 5.122], [7.453, 3.4, 7.903], [10.383, 2.624, 3.108], [1.419, 1.572, 2.354], [8.385, 4.572, 10.272], [1.182, 0.094, 10.366], [0.898, 8.846, 9.801], [7.598, 2.811, 2.176], [7.32, 1.674, 10.709], [4.029, 0.101, 8.708], [5.727, 7.184, 4.545], [3.043, 8.587, 7.985], [0.387, 6.299, 10.343], [7.85, 2.632, 4.9], [9.903, 10.012, 10.65], [4.884, 2.0, 11.149], [9.124, 7.218, 9.89], [7.477, 5.856, 2.2], [3.397, 10.593, 0.085], [6.5, 7.873, 0.724], [1.444, 5.071, 4.708], [5.784, 8.722, 7.207], [4.671, 5.976, 7.83], [4.706, 1.831, 2.755], [9.182, 7.405, 1.08], [5.054, 3.231, 8.72], [5.315, 1.314, 6.166], [2.41, 4.201, 1.618], [2.015, 2.996, 8.952], [6.764, 0.113, 8.415], [3.663, 10.563, 5.921], [1.159, 2.082, 5.193], [9.63, 10.379, 7.622], [5.049, 5.04, 2.69], [1.916, 5.819, 7.746], [5.889, 4.821, 11.261], [10.897, 5.383, 2.245], [6.049, 10.929, 0.615], [3.148, 5.459, 10.247]], "Sr": [[2.515, 1.428, 7.082], [11.135, 4.046, 9.296], [1.535, 6.874, 2.855], [8.006, 9.128, 8.851], [8.404, 5.795, 7.84], [3.072, 3.202, 3.934], [10.099, 9.382, 5.463], [9.623, 1.37, 0.009], [0.927, 10.558, 1.251], [8.58, 1.154, 7.152], [4.95, 11.041, 3.858], [2.437, 1.961, 11.194], [8.183, 9.705, 1.626], [3.937, 5.981, 5.574], [10.421, 3.638, 5.279]], "Zr": [[5.358, 10.778, 7.035], [6.108, 1.562, 1.472], [2.024, 9.316, 6.197], [7.032, 8.431, 5.401], [6.724, 3.444, 9.944], [2.595, 10.112, 9.536], [7.748, 6.358, 11.195], [7.085, 4.256, 3.626], [5.771, 3.14, 6.694], [3.344, 4.362, 8.426], [0.578, 6.391, 6.046], [4.044, 5.12, 0.773], [9.416, 6.598, 3.053], [0.325, 0.832, 3.961], [0.382, 3.601, 1.914], [5.749, 7.058, 2.55], [8.678, 1.369, 3.489], [4.755, 9.09, 0.486], [10.689, 7.956, 11.036], [4.997, 7.692, 8.76], [5.616, 0.301, 10.083], [10.981, 10.876, 8.967], [1.918, 7.055, 9.366]]}}, "run_times": ["melt and quench on the learned potential PET-MAD-S 1.6 (with VASP's single points, to correct its pressure), 6 runs (99 to 101 atoms): 3,322 to 7,660 s each on 4 vCPUs (AMD EPYC, Intel Xeon).", "r²SCAN+rVV10 relaxation in VASP, 6 runs (99 to 101 atoms): 293 to 889 s each on 16 vCPUs (AMD EPYC, Intel Xeon).", "r²SCAN response to a field in VASP, 4 runs (99 to 101 atoms): 1,334 to 3,180 s each on 16 vCPUs (AMD EPYC, Intel Xeon).", "r²SCAN+rVV10 force constants in VASP, 4 runs (99 to 101 atoms): 564 to 1,047 s each on 16 vCPUs (AMD EPYC, Intel Xeon).", "r²SCAN+rVV10 elastic constants in VASP, 6 runs (99 to 101 atoms): 762 to 1,721 s each on 16 vCPUs (AMD EPYC, Intel Xeon).", "HSE06 levels in VASP, 4 runs (99 to 101 atoms): 311 to 432 s each on 16 vCPUs (AMD EPYC, Intel Xeon).", "r²SCAN optical spectrum in VASP, 4 runs (99 to 101 atoms): 752 to 1,433 s each on 16 vCPUs (AMD EPYC)."]}